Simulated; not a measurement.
{"formula": "Nb2NiSn", "space_group": "P4/mmm", "property": "relaxed structure and formation energy", "method": {"name": "r²SCAN", "program": "dft", "known_error": "On alloys and other crystals with few anions or none in our tests, it missed measured formation enthalpies by 0.05 eV per atom and volumes by 1.5% on average. Its competing phases and elements may have used any of our builds. Put on one zero, their energies agreed within 0.13 meV per atom in nine of ten, but about one magnetic run in fifty ended in another state."}, "notes": ["A learned potential took the relaxation's first steps, and DFT finished it. No distortion of lower symmetry was looked for, except any that an order of spins or orbitals brings, so the crystal may be unstable against one.", "The values with spin–orbit coupling rest on a further run, with no atom moved. All the others leave it out.", "The hull is built from a list of measured and predicted phases of these elements, in the same method. Most of those were relaxed by a learned potential and then loosely by DFT, which in a few left the potential's cell as it was.", "In our tests the cohesive energies of 22 transition metals missed by 0.4 eV per atom on average, and a compound carries its elements' errors in proportion.", "The states at the Fermi level are averaged over about 0.1 eV.", "The formation energy is relative to bcc Nb, ferromagnetic fcc Ni and grey Sn.", "Our list of phases has no other structure of this formula, so none was compared.", "r²SCAN puts grey tin, the reference for Sn, about 0.1 eV per atom too far below white tin, the metal (against the real difference in Mehl et al., arXiv:2010.07168). So a metal's formation energy can be about 0.1 eV too high for each Sn atom, as our fit to measured intermetallics also finds, with a wide scatter. That changes its energy above the hull only where elemental Sn is a competing phase."], "values": {"formation_energy_eV_per_atom": -0.149, "energy_above_hull_meV_per_atom": 111, "cohesive_energy_eV_per_atom": 5.34, "band_gap_eV": 0.0, "states_at_fermi_level_per_eV_per_atom": 0.84, "unenhanced_sommerfeld_coefficient_mJ_per_K2_per_mol_of_atoms": 1.98, "density_g_per_cm3": 9.03, "volume_Å3_per_atom": 16.69, "magnetic_order": "none", "formation_energy_with_spin_orbit_eV_per_atom": -0.149, "band_gap_with_spin_orbit_eV": 0.0, "states_at_fermi_level_with_spin_orbit_per_eV_per_atom": 0.85, "dimensions_of_bonding": 3, "is_polar": false, "nearest_neighbours_Å": {"Nb–Nb": 2.76, "Ni–Sn": 2.76}, "neighbours": {"Nb": "4 Nb at 2.76 Å, 4 Ni at 2.94 Å and 4 Sn at 2.94 Å [cuboctahedron]", "Ni": "4 Sn at 2.76 Å and 8 Nb at 2.94 Å [cuboctahedron]", "Sn": "4 Ni at 2.76 Å and 8 Nb at 2.94 Å [cuboctahedron]"}, "shortest_distances_of_other_pairs_Å": {"Ni–Ni": 3.9, "Sn–Sn": 3.9}, "lowest_mixture_of_other_formulas": [{"formula": "Nb3Sn", "space_group": "Pm-3n", "share_of_atoms": 0.474, "formation_energy_eV_per_atom": -0.226, "structure_is_from": "the Materials Project"}, {"formula": "Nb4Ni5Sn5", "space_group": "I-4", "share_of_atoms": 0.368, "formation_energy_eV_per_atom": -0.295, "structure_is_from": "OQMD"}, {"formula": "NbNi3", "space_group": "Pmmn", "share_of_atoms": 0.158, "formation_energy_eV_per_atom": -0.281, "structure_is_from": "the Materials Project"}], "energy_above_that_mixture_meV_per_atom": 111}, "structure": {"cell": {"a": 3.899, "c": 4.391}, "sites": [["Nb", "2e", 0, 0.5, 0.5], ["Ni", "1a", 0, 0, 0], ["Sn", "1c", 0.5, 0.5, 0]], "relaxed_in": "r²SCAN", "before_relaxation": {"source": "a calculated one from the Alexandria database", "space_group": "P4/mmm", "cell": {"a": 3.935, "c": 4.411}, "sites": [["Nb", "2e", 0, 0.5, 0.5], ["Ni", "1a", 0, 0, 0], ["Sn", "1c", 0.5, 0.5, 0]]}}, "notes_on_the_results": {"notes": ["No lower state came from starting with parallel or opposed spins."]}, "run_times": {"relaxation_and_ground_state": ["The learned potential PET-OMat, first guess at the structure, which DFT may not use (4 atoms): 8 s on 4 vCPUs (AMD EPYC).", "r²SCAN single point, 11 runs: from 5 s (4 atoms, 490 k-points, spin-polarised, light settings) to 16 s (8 atoms, 250 k-points, spin-polarised, light settings) on 4 vCPUs (AMD EPYC), summing to 97 s.", "r²SCAN relaxation (4 atoms, 588 k-points, 4 steps): 10 s on 4 vCPUs (AMD EPYC).", "r²SCAN relaxation (4 atoms, 3,136 k-points, 5 steps): 13 s on 16 vCPUs (AMD EPYC).", "r²SCAN single point with band energies (4 atoms, 600 k-points, bands at 273 k-points): 8 s on 4 vCPUs (AMD EPYC).", "r²SCAN single point with density of states (4 atoms, 2,048 k-points): 9 s on 4 vCPUs (AMD EPYC).", "r²SCAN+SOC single point with density of states (4 atoms, 2,048 k-points): 14 s on 16 vCPUs (AMD EPYC).", "Together these used 16 vCPU-minutes."]}}